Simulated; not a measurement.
{"formula": "InSiTe3", "space_group": "C2/m", "property": "point defect", "of": {"defect": "As on Te's site", "site": ["Te", "8j", 0.2449, 0.1696, 0.7413]}, "method": {"name": "HSE06 supercell at one k-point, with the atoms held where r²SCAN+rVV10 left them after a search in PBEsol, and corrected for its size", "program": "VASP 6.6.1, with our DFT code for the band gap and the permittivities, and pydefect 0.10.1 for the correction"}, "notes": ["Charges from +1 to −1 were calculated, in a supercell of 50 atoms whose images lie 11.9 Å apart. There, at one mean-value k-point, away from Γ, VASP relaxed eleven defect structures with PBEsol, and then, with r²SCAN+rVV10, the best at each charge that the defect held. A relaxation stops, often at its first step in the second functional, once it is predicted to gain under 4 meV more in the first or 8 meV in the second, and that gain is counted. One that runs out of steps may have up to 50 meV left. The size correction (after Kumagai and Oba) uses a static permittivity of 8 to 20 by axis. Of two sites it is on the one that is lowest at a charge of −1, by 0.02 eV in PBEsol. Its other charges were started only there, and on another site its levels may differ.", "Only the nearest neighbours are listed, so longer bonds may be left out.", "The remaining notes are on the crystal's structure and ground state.", "Without spin–orbit coupling, a narrow gap in r²SCAN+rVV10 of a compound of Sb, Te, Hg or Tl can be too wide as well as too narrow.", "With spin–orbit coupling a gap in r²SCAN+rVV10 is usually too narrow, so it needn't be nearer the real one than the gap without."], "structure": {"cell": {"a": 7.067, "b": 12.245, "c": 7.675, "beta": 107.58}, "sites": [["In", "4g", 0, 0.1669, 0], ["Si", "4i", 0.4477, 0, 0.8418], ["Te", "4i", 0.2461, 0, 0.2591], ["Te", "8j", 0.2449, 0.1696, 0.7413]], "relaxed_in": "r²SCAN+rVV10", "starting_structure": "a calculated one from the Alexandria database"}, "values": {"host_band_gap_eV": 1.1, "stable_charges": [1, -1], "transition_levels": [{"charges": "+1/-1", "above_valence_band_eV": 0.27, "below_conduction_band_eV": 0.83}]}, "ground_state": {"method": "r²SCAN+rVV10", "program": "our DFT code", "energy_above_hull_meV_per_atom": 0, "magnetic_order": "none"}, "notes_on_the_results": {"notes": ["VASP then ran HSE06 on three of the defect's structures and on the perfect cell, with the atoms held. Those are the states that were stable in r²SCAN or might become so, and the hybrid hasn't tested any other charge. The valence-band top is the perfect cell's highest level, moved by r²SCAN's step from its k-point to the true top, and the gap of 1.1 eV is HSE06's by our DFT code. These values leave out spin–orbit coupling, which narrows the ground state's gap by 0.14 eV.", "As the Fermi level rises through the gap, the defect's charge goes from +1 to −1. (+1/−1) lies 0.27 eV above the valence-band top and 0.83 eV below the conduction-band bottom. It takes more than one electron at once (negative U), and there the charge 0 lies 0.12 eV higher.", "Counting from the valence-band top, the study from r²SCAN+rVV10's energies, in the same gap, has (+1/−1) at 0.19 eV.", "At a charge of −1, it has 1 Si at 2.34 Å and 2 In at 2.72 Å, where Te had 1 Si at 2.51 Å and 2 In at 3.00 Å. At a charge of +1, it has 1 Si at 2.50 Å, 1 In at 2.67 Å and 1 Te at 2.75 Å, where Te had 1 Si at 2.51 Å and 2 In at 3.00 Å (of which 1 In is now 4.35 Å away), and lies 1.3 Å off the site."], "on_the_method": {"known_error": "Only two deep acceptors' levels were checked, which were 0.06 and 0.13 eV deeper than measured."}}, "run_times": {"this_property": ["Our DFT code, r²SCAN single point, 2 runs (10 atoms): 6 s (30 k-points) and 16 s (135 k-points) on 4 vCPUs (AMD EPYC).", "Our DFT code, r²SCAN single point with band energies (10 atoms, 80 k-points, bands at 131 k-points): 10 s on 16 vCPUs (AMD EPYC).", "Our DFT code, r²SCAN single point with band energies, 2 runs (10 atoms, 80 k-points): 12 s (bands at 35 k-points) and 12 s (bands at 30 k-points) on 4 vCPUs (AMD EPYC).", "Our DFT code, HSE06 single point with band energies (10 atoms, 48 k-points, bands at 5 k-points): 2.3 min on 16 vCPUs (AMD EPYC).", "Our DFT code, r²SCAN single point with band energies (10 atoms, 4×4×4 k-mesh, bands at 4 k-points): 12 s on 4 vCPUs (AMD EPYC).", "Our DFT code, r²SCAN DFPT Γ-point phonons, permittivity and Born charges with their ground state (10 atoms, 80 k-points, 7×7×7 k-mesh for the density and further k-points of its own for the field's response): 2.3 min on 16 vCPUs (AMD EPYC).", "pydefect, finite-size charge corrections, 12 runs: 2 to 3 s each on 4 vCPUs (AMD EPYC), summing to 25 s.", "Its runs, timed or not, include those on the perfect crystal, and the semilocal search for the defect's structures."]}}